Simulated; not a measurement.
{"material": "amorphous Nb₀.₈Hf₀.₂O₁.₇₅N₀.₄₄ on GaN", "family": "amorphous insulators on GaN and silicon carbide", "design": {"channel": "GaN", "host": "Nb", "guest": "Hf", "share": 0.2, "nitrogen": 0.2}, "what": "one periodic stack of amorphous Nb₀.₈Hf₀.₂O₁.₇₅N₀.₄₄ and GaN(0001), with two interfaces", "formula": "Ga120Hf7Nb27H18N137O65", "method": "Quenched from the melt with the learned potential PET-MAD, and partly relaxed in r²SCAN with the channel's inner planes held. The barriers use this stack's line-up, HSE06 edges for the channel, and dielectric-dependent PBE0 edges for the vibrating glass. The channel is two mirrored halves, whose backs are capped with hydrogen and face each other across a gap.", "check_against_measurements": {"summary": "Barriers for holes were compared with 18 photoemission values from three groups, mostly of simple oxides on GaN. A change of insulator within one group's values was 0.63 eV off, against 1.03 eV for predicting no change, but among the metal oxides alone it was hardly better than predicting no change. Barriers for electrons failed the same check (1.6 eV off, no better than no change), and oxynitrides, the interface's own dipole and the other properties are unchecked.", "properties": {"barrier for holes": {"bar": "missed, with an error in a change of 0.63 eV, where 0.5 was allowed and predicting no change gives 1.03", "least_change_taken_as_resolved": "0.65 eV"}}, "failed": {"barrier for electrons": "an error in a change of 1.63 eV, against a bar of 0.50 and 1.60 for predicting no change"}}, "known_limit": "Against 12 measured cases on GaN and SiC, ten of this method's conduction edges were within about 0.8 eV, as often high as low. MgO's was about 3 eV too low, and that of an oxide of Al and Ti 1.5 eV too high. So a change in the barrier for electrons between insulators was no better than predicting none.", "caveats": ["By our own rule, a cell is partly crystallised if its cations' strongest Bragg peak is over half a perfect crystal's. Glassy ones have 0.15 to 0.4 of it, and some lie between.", "The hybrid's gaps of these glasses can miss those of real films by about 2 eV either way. Silica's is 9.9 eV against a measured 8.9 (Afanas'ev and Stesmans, 2000), and MgO's barriers on GaN are 2.3 eV for holes and 0.1 for electrons, against a measured 1.2 and 2.8 (Supardan and colleagues, 2019)."], "quench_ps": 13.8, "partly_crystallised": false, "strongest_bragg_peak_of_the_cations": 0.322, "barriers_ev": {"electrons": 0.805, "holes": -0.174}, "r2scan_gap_at_one_k_point_ev": 1.815, "largest_force_left_ev_angstrom": 0.125, "structure_from_learned_potential": {"lattice_angstrom": [[9.567, 5.524, 0.0], [-9.567, 5.524, 0.0], [0.0, 0.0, 46.68]], "sites_fractional": [["Ga", 0.0014, 0.5071, 0.6004], ["Ga", 0.1594, 0.8337, 0.6009], ["Ga", 0.9963, 0.0015, 0.601], ["Ga", 0.167, 0.3405, 0.6007], ["Ga", 0.333, 0.6716, 0.6007], ["Ga", 0.3314, 0.17, 0.5994], ["Ga", 0.5007, 0.5055, 0.6015], ["Ga", 0.6673, 0.8393, 0.6009], ["Ga", 0.4976, 0.9996, 0.601], ["Ga", 0.6654, 0.3348, 0.6022], ["Ga", 0.8285, 0.6676, 0.6014], ["Ga", 0.8356, 0.171, 0.5995], ["N", 0.1671, 0.6724, 0.5869], ["N", 0.3292, 0.0006, 0.5882], ["N", 0.1644, 0.1696, 0.5878], ["N", 0.3347, 0.5066, 0.5873], ["N", 0.4992, 0.8363, 0.5874], ["N", 0.5003, 0.3369, 0.5876], ["N", 0.6638, 0.6711, 0.5876], ["N", 0.8334, 0.0039, 0.5864], ["N", 0.6652, 0.1675, 0.5881], ["N", 0.8306, 0.5002, 0.5881], ["N", 0.9969, 0.8356, 0.5869], ["N", 0.0005, 0.3396, 0.5867], ["Ga", 0.1669, 0.6674, 0.5452], ["Ga", 0.3325, 0.9995, 0.5455], ["Ga", 0.1659, 0.1667, 0.5454], ["Ga", 0.3339, 0.5011, 0.5454], ["Ga", 0.5001, 0.8336, 0.5454], ["Ga", 0.5007, 0.3343, 0.5455], ["Ga", 0.6663, 0.6673, 0.5456], ["Ga", 0.8335, 0.0002, 0.545], ["Ga", 0.6665, 0.1669, 0.5457], ["Ga", 0.8329, 0.4999, 0.5458], ["Ga", 0.9996, 0.8336, 0.5454], ["Ga", 0.0004, 0.3343, 0.5451], ["N", 0.0, 0.5, 0.5317], ["N", 0.1667, 0.8333, 0.5317], ["N", 0.0, 0.0, 0.5317], ["N", 0.1667, 0.3333, 0.5317], ["N", 0.3333, 0.6667, 0.5317], ["N", 0.3333, 0.1667, 0.5317], ["N", 0.5, 0.5, 0.5317], ["N", 0.6667, 0.8333, 0.5317], ["N", 0.5, 0.0, 0.5317], ["N", 0.6667, 0.3333, 0.5317], ["N", 0.8333, 0.6667, 0.5317], ["N", 0.8333, 0.1667, 0.5317], ["Ga", 0.0, 0.5, 0.4898], ["Ga", 0.1667, 0.8333, 0.4898], ["Ga", 0.0, 0.0, 0.4898], ["Ga", 0.1667, 0.3333, 0.4898], ["Ga", 0.3333, 0.6667, 0.4898], ["Ga", 0.3333, 0.1667, 0.4898], ["Ga", 0.5, 0.5, 0.4898], ["Ga", 0.6667, 0.8333, 0.4898], ["Ga", 0.5, 0.0, 0.4898], ["Ga", 0.6667, 0.3333, 0.4898], ["Ga", 0.8333, 0.6667, 0.4898], ["Ga", 0.8333, 0.1667, 0.4898], ["N", 0.1667, 0.6667, 0.4761], ["N", 0.3333, 1.0, 0.4761], ["N", 0.1667, 0.1667, 0.4761], ["N", 0.3333, 0.5, 0.4761], ["N", 0.5, 0.8333, 0.4761], ["N", 0.5, 0.3333, 0.4761], ["N", 0.6667, 0.6667, 0.4761], ["N", 0.8333, 1.0, 0.4761], ["N", 0.6667, 0.1667, 0.4761], ["N", 0.8333, 0.5, 0.4761], ["N", 0.0, 0.8333, 0.4761], ["N", 1.0, 0.3333, 0.4761], ["Ga", 0.1667, 0.6667, 0.4342], ["Ga", 0.3333, 1.0, 0.4342], ["Ga", 0.1667, 0.1667, 0.4342], ["Ga", 0.3333, 0.5, 0.4342], ["Ga", 0.5, 0.8333, 0.4342], ["Ga", 0.5, 0.3333, 0.4342], ["Ga", 0.6667, 0.6667, 0.4342], ["Ga", 0.8333, 1.0, 0.4342], ["Ga", 0.6667, 0.1667, 0.4342], ["Ga", 0.8333, 0.5, 0.4342], ["Ga", 0.0, 0.8333, 0.4342], ["Ga", 1.0, 0.3333, 0.4342], ["N", 0.0, 0.5, 0.4204], ["N", 0.1667, 0.8333, 0.4204], ["N", 0.0, 0.0, 0.4204], ["N", 0.1667, 0.3333, 0.4204], ["N", 0.3333, 0.6667, 0.4204], ["N", 0.3333, 0.1667, 0.4204], ["N", 0.5, 0.5, 0.4204], ["N", 0.6667, 0.8333, 0.4204], ["N", 0.5, 0.0, 0.4204], ["N", 0.6667, 0.3333, 0.4204], ["N", 0.8333, 0.6667, 0.4204], ["N", 0.8333, 0.1667, 0.4204], ["Ga", 0.0, 0.5, 0.3785], ["Ga", 0.1667, 0.8333, 0.3785], ["Ga", 0.0, 0.0, 0.3785], ["Ga", 0.1667, 0.3333, 0.3785], ["Ga", 0.3333, 0.6667, 0.3785], ["Ga", 0.3333, 0.1667, 0.3785], ["Ga", 0.5, 0.5, 0.3785], ["Ga", 0.6667, 0.8333, 0.3785], ["Ga", 0.5, 0.0, 0.3785], ["Ga", 0.6667, 0.3333, 0.3785], ["Ga", 0.8333, 0.6667, 0.3785], ["Ga", 0.8333, 0.1667, 0.3785], ["N", 0.1667, 0.6667, 0.3648], ["N", 0.3333, 1.0, 0.3648], ["N", 0.1667, 0.1667, 0.3648], ["N", 0.3333, 0.5, 0.3648], ["N", 0.5, 0.8333, 0.3648], ["N", 0.5, 0.3333, 0.3648], ["N", 0.6667, 0.6667, 0.3648], ["N", 0.8333, 1.0, 0.3648], ["N", 0.6667, 0.1667, 0.3648], ["N", 0.8333, 0.5, 0.3648], ["N", 0.0, 0.8333, 0.3648], ["N", 1.0, 0.3333, 0.3648], ["H", 0.3333, 1.0, 0.3429], ["H", 0.1667, 0.1667, 0.3429], ["H", 0.3333, 0.5, 0.3429], ["H", 0.5, 0.8333, 0.3429], ["H", 0.6667, 0.6667, 0.3429], ["H", 0.6667, 0.1667, 0.3429], ["H", 0.8333, 0.5, 0.3429], ["H", 0.0, 0.8333, 0.3429], ["H", 1.0, 0.3333, 0.3429], ["Ga", 0.9995, 0.4993, 0.0073], ["Ga", 0.1668, 0.8348, 0.9974], ["Ga", 0.9978, 0.0075, 0.9994], ["Ga", 0.1662, 0.3352, 0.999], ["Ga", 0.337, 0.6681, 0.9998], ["Ga", 0.3324, 0.1658, 0.001], ["Ga", 0.4994, 0.4958, 0.9998], ["Ga", 0.6666, 0.8335, 0.9983], ["Ga", 0.5, 0.0033, 0.0006], ["Ga", 0.6659, 0.332, 0.0003], ["Ga", 0.8363, 0.6694, 0.9983], ["Ga", 0.8268, 0.1642, 0.0021], ["N", 0.1682, 0.6676, 0.0129], ["N", 0.3301, 0.9972, 0.0143], ["N", 0.1662, 0.1701, 0.0135], ["N", 0.3338, 0.4994, 0.0135], ["N", 0.5009, 0.835, 0.013], ["N", 0.4999, 0.3318, 0.0141], ["N", 0.667, 0.6652, 0.0124], ["N", 0.8295, 0.9987, 0.0143], ["N", 0.6648, 0.1683, 0.0153], ["N", 0.8335, 0.5019, 0.014], ["N", 0.0003, 0.8386, 0.0118], ["N", 0.9992, 0.3317, 0.0145], ["Ga", 0.1691, 0.6692, 0.056], ["Ga", 0.333, 0.9996, 0.0555], ["Ga", 0.1666, 0.167, 0.0554], ["Ga", 0.3335, 0.4996, 0.0554], ["Ga", 0.501, 0.8341, 0.0552], ["Ga", 0.4998, 0.3331, 0.0558], ["Ga", 0.6667, 0.6667, 0.0548], ["Ga", 0.8326, 0.9989, 0.0558], ["Ga", 0.666, 0.1668, 0.0563], ["Ga", 0.8315, 0.5003, 0.0564], ["Ga", 0.0004, 0.8344, 0.0546], ["Ga", 0.0004, 0.3316, 0.0566], ["N", 0.0, 0.5, 0.0693], ["N", 0.1667, 0.8333, 0.0693], ["N", 0.0, 0.0, 0.0693], ["N", 0.1667, 0.3333, 0.0693], ["N", 0.3333, 0.6667, 0.0693], ["N", 0.3333, 0.1667, 0.0693], ["N", 0.5, 0.5, 0.0693], ["N", 0.6667, 0.8333, 0.0693], ["N", 0.5, 0.0, 0.0693], ["N", 0.6667, 0.3333, 0.0693], ["N", 0.8333, 0.6667, 0.0693], ["N", 0.8333, 0.1667, 0.0693], ["Ga", 0.0, 0.5, 0.1113], ["Ga", 0.1667, 0.8333, 0.1113], ["Ga", 0.0, 0.0, 0.1113], ["Ga", 0.1667, 0.3333, 0.1113], ["Ga", 0.3333, 0.6667, 0.1113], ["Ga", 0.3333, 0.1667, 0.1113], ["Ga", 0.5, 0.5, 0.1113], ["Ga", 0.6667, 0.8333, 0.1113], ["Ga", 0.5, 0.0, 0.1113], ["Ga", 0.6667, 0.3333, 0.1113], ["Ga", 0.8333, 0.6667, 0.1113], ["Ga", 0.8333, 0.1667, 0.1113], ["N", 0.1667, 0.6667, 0.125], ["N", 0.3333, 1.0, 0.125], ["N", 0.1667, 0.1667, 0.125], ["N", 0.3333, 0.5, 0.125], ["N", 0.5, 0.8333, 0.125], ["N", 0.5, 0.3333, 0.125], ["N", 0.6667, 0.6667, 0.125], ["N", 0.8333, 1.0, 0.125], ["N", 0.6667, 0.1667, 0.125], ["N", 0.8333, 0.5, 0.125], ["N", 0.0, 0.8333, 0.125], ["N", 1.0, 0.3333, 0.125], ["Ga", 0.1667, 0.6667, 0.1669], ["Ga", 0.3333, 1.0, 0.1669], ["Ga", 0.1667, 0.1667, 0.1669], ["Ga", 0.3333, 0.5, 0.1669], ["Ga", 0.5, 0.8333, 0.1669], ["Ga", 0.5, 0.3333, 0.1669], ["Ga", 0.6667, 0.6667, 0.1669], ["Ga", 0.8333, 1.0, 0.1669], ["Ga", 0.6667, 0.1667, 0.1669], ["Ga", 0.8333, 0.5, 0.1669], ["Ga", 0.0, 0.8333, 0.1669], ["Ga", 1.0, 0.3333, 0.1669], ["N", 0.0, 0.5, 0.1806], ["N", 0.1667, 0.8333, 0.1806], ["N", 0.0, 0.0, 0.1806], ["N", 0.1667, 0.3333, 0.1806], ["N", 0.3333, 0.6667, 0.1806], ["N", 0.3333, 0.1667, 0.1806], ["N", 0.5, 0.5, 0.1806], ["N", 0.6667, 0.8333, 0.1806], ["N", 0.5, 0.0, 0.1806], ["N", 0.6667, 0.3333, 0.1806], ["N", 0.8333, 0.6667, 0.1806], ["N", 0.8333, 0.1667, 0.1806], ["Ga", 0.0, 0.5, 0.2226], ["Ga", 0.1667, 0.8333, 0.2226], ["Ga", 0.0, 0.0, 0.2226], ["Ga", 0.1667, 0.3333, 0.2226], ["Ga", 0.3333, 0.6667, 0.2226], ["Ga", 0.3333, 0.1667, 0.2226], ["Ga", 0.5, 0.5, 0.2226], ["Ga", 0.6667, 0.8333, 0.2226], ["Ga", 0.5, 0.0, 0.2226], ["Ga", 0.6667, 0.3333, 0.2226], ["Ga", 0.8333, 0.6667, 0.2226], ["Ga", 0.8333, 0.1667, 0.2226], ["N", 0.1667, 0.6667, 0.2363], ["N", 0.3333, 1.0, 0.2363], ["N", 0.1667, 0.1667, 0.2363], ["N", 0.3333, 0.5, 0.2363], ["N", 0.5, 0.8333, 0.2363], ["N", 0.5, 0.3333, 0.2363], ["N", 0.6667, 0.6667, 0.2363], ["N", 0.8333, 1.0, 0.2363], ["N", 0.6667, 0.1667, 0.2363], ["N", 0.8333, 0.5, 0.2363], ["N", 0.0, 0.8333, 0.2363], ["N", 1.0, 0.3333, 0.2363], ["H", 0.3333, 1.0, 0.2581], ["H", 0.1667, 0.1667, 0.2581], ["H", 0.3333, 0.5, 0.2581], ["H", 0.5, 0.8333, 0.2581], ["H", 0.6667, 0.6667, 0.2581], ["H", 0.6667, 0.1667, 0.2581], ["H", 0.8333, 0.5, 0.2581], ["H", 0.0, 0.8333, 0.2581], ["H", 1.0, 0.3333, 0.2581], ["O", 0.1225, 0.6747, 0.9011], ["O", 0.8568, 0.5692, 0.9084], ["O", 0.8681, 0.1841, 0.6393], ["Nb", 0.6239, 0.6569, 0.7672], ["Hf", 0.6543, 0.206, 0.7844], ["Nb", 0.1334, 0.0739, 0.8282], ["N", 0.4311, 0.1354, 0.6993], ["N", 0.3168, 0.0883, 0.8573], ["Nb", 0.1629, 0.5432, 0.7341], ["O", 0.0336, 0.5243, 0.6401], ["N", 0.1528, 0.3541, 0.9576], ["N", 0.0087, 0.4178, 0.8644], ["Nb", 0.2506, 0.99, 0.7161], ["Hf", 0.2865, 0.6278, 0.8061], ["N", 0.2866, 0.5145, 0.9038], ["N", 0.1908, 0.6569, 0.77], ["O", 0.4865, 0.4899, 0.6413], ["Nb", 0.8038, 0.3913, 0.7198], ["O", 0.8299, 0.526, 0.8503], ["N", 0.7226, 0.0326, 0.9141], ["O", 0.7495, 0.4214, 0.7908], ["O", 0.1513, 0.4272, 0.8127], ["O", 0.1247, 0.8081, 0.6421], ["N", 0.5357, 0.1533, 0.8206], ["Nb", 0.8479, 0.4098, 0.8844], ["O", 0.3564, 0.6656, 0.7302], ["O", 0.0544, 0.1679, 0.9062], ["Hf", 0.6787, 0.5038, 0.9349], ["Hf", 0.0109, 0.3529, 0.6634], ["Nb", 0.4348, 0.8328, 0.7557], ["O", 0.9765, 0.533, 0.7327], ["O", 0.9728, 0.9858, 0.6409], ["O", 0.9155, 0.7158, 0.6998], ["O", 0.4714, 0.0772, 0.9116], ["N", 0.1759, 0.831, 0.9572], ["O", 0.82, 0.1851, 0.9632], ["Nb", 0.7198, 0.8313, 0.92], ["Nb", 0.8864, 0.8211, 0.7296], ["Nb", 0.1907, 0.6959, 0.6634], ["N", 0.3214, 0.3348, 0.6989], ["O", 0.7423, 0.0602, 0.6927], ["O", 0.9846, 0.0671, 0.9621], ["Nb", 0.3922, 0.9913, 0.8329], ["O", 0.8485, 0.2535, 0.8047], ["Hf", 0.6595, 0.1774, 0.9337], ["N", 0.7042, 0.8225, 0.7451], ["O", 0.4663, 0.6926, 0.7838], ["N", 0.6483, 0.414, 0.711], ["O", 0.8611, 0.1218, 0.8545], ["O", 0.792, 0.6555, 0.7528], ["N", 0.1794, 0.3566, 0.6411], ["O", 0.3199, 0.1479, 0.9617], ["O", 0.5062, 0.0358, 0.962], ["Nb", 0.1269, 0.2132, 0.7212], ["O", 0.4976, 0.4842, 0.7505], ["O", 0.6792, 0.8394, 0.8773], ["O", 0.8382, 0.88, 0.6881], ["Nb", 0.1912, 0.1229, 0.8887], ["O", 0.0209, 0.1292, 0.8068], ["O", 0.0325, 0.9582, 0.8558], ["O", 0.1424, 0.5355, 0.6892], ["O", 0.6392, 0.3051, 0.6422], ["O", 0.3555, 0.6522, 0.9605], ["O", 0.4877, 0.4697, 0.9596], ["O", 0.5211, 0.2361, 0.7589], ["Nb", 0.8061, 0.5715, 0.8139], ["O", 0.8912, 0.8474, 0.9185], ["Nb", 0.3349, 0.4985, 0.9407], ["Nb", 0.8182, 0.0089, 0.6635], ["O", 0.6836, 0.8375, 0.9594], ["O", 0.3295, 0.7089, 0.6406], ["O", 0.6777, 0.8907, 0.6393], ["O", 0.503, 0.9529, 0.8594], ["Nb", 0.1805, 0.5706, 0.88], ["Nb", 0.9863, 0.2641, 0.827], ["O", 0.2148, 0.9802, 0.8043], ["O", 0.8477, 0.6497, 0.9591], ["O", 0.8478, 0.3458, 0.6857], ["O", 0.6969, 0.238, 0.8699], ["Nb", 0.9524, 0.813, 0.6633], ["O", 0.3648, 0.2598, 0.9004], ["N", 0.8286, 0.6793, 0.6409], ["O", 0.5342, 0.9169, 0.7235], ["O", 0.3454, 0.8443, 0.8029], ["O", 0.8762, 0.3196, 0.9172], ["O", 0.5426, 0.3889, 0.8524], ["O", 0.6117, 0.6328, 0.918], ["O", 0.4718, 0.0048, 0.6411], ["Nb", 0.6901, 0.0105, 0.8739], ["O", 0.2429, 0.8233, 0.6938], ["O", 0.6133, 0.0032, 0.7728], ["N", 0.1694, 0.9645, 0.9105], ["O", 0.25, 0.1474, 0.7385], ["O", 0.3252, 0.9231, 0.7508], ["Hf", 0.7385, 0.0269, 0.7357], ["O", 0.6358, 0.3415, 0.9084], ["Nb", 0.318, 0.0091, 0.9392], ["Nb", 0.508, 0.2445, 0.8722], ["Nb", 0.982, 0.2028, 0.9396], ["O", 0.6728, 0.3423, 0.9611], ["O", 0.022, 0.2021, 0.6871], ["Nb", 0.1492, 0.8187, 0.778], ["O", 0.1226, 0.9898, 0.692], ["O", 0.7668, 0.2321, 0.7431], ["O", 0.2834, 0.6695, 0.8479], ["O", 0.1817, 0.2304, 0.8517], ["O", 0.6889, 0.6491, 0.8059], ["O", 0.9905, 0.7036, 0.8023], ["O", 0.3421, 0.1832, 0.6415], ["Hf", 0.0189, 0.7595, 0.9253], ["Nb", 0.4762, 0.32, 0.7287], ["N", 0.0676, 0.8677, 0.7482], ["Nb", 0.3277, 0.3481, 0.6588], ["Nb", 0.488, 0.1568, 0.6599], ["N", 0.1324, 0.3628, 0.7413], ["O", 0.9459, 0.0436, 0.7349]]}, "structure_after_r2scan": {"lattice_angstrom": [[9.567, 5.524, 0.0], [-9.567, 5.524, 0.0], [0.0, 0.0, 46.68]], "sites_fractional": [["Ga", 0.002, 0.5008, 0.601], ["Ga", 0.1604, 0.8277, 0.6013], ["Ga", 0.9979, 0.9962, 0.6014], ["Ga", 0.1694, 0.3359, 0.601], ["Ga", 0.3348, 0.6678, 0.6005], ["Ga", 0.3335, 0.1655, 0.5998], ["Ga", 0.502, 0.5018, 0.6017], ["Ga", 0.6685, 0.8355, 0.6009], ["Ga", 0.4996, 0.9971, 0.6009], ["Ga", 0.6668, 0.3314, 0.6026], ["Ga", 0.8294, 0.663, 0.6012], ["Ga", 0.8371, 0.1658, 0.6002], ["N", 0.1677, 0.667, 0.587], ["N", 0.3301, 0.9962, 0.5881], ["N", 0.1662, 0.1648, 0.5878], ["N", 0.3363, 0.503, 0.5872], ["N", 0.5007, 0.8336, 0.5873], ["N", 0.5014, 0.3332, 0.5876], ["N", 0.6649, 0.6674, 0.5874], ["N", 0.8354, 0.9999, 0.5865], ["N", 0.6675, 0.1646, 0.5881], ["N", 0.8325, 0.4959, 0.588], ["N", 0.9987, 0.8312, 0.5869], ["N", 0.0021, 0.3347, 0.587], ["Ga", 0.1668, 0.6668, 0.5454], ["Ga", 0.3324, 0.999, 0.5457], ["Ga", 0.166, 0.1662, 0.5457], ["Ga", 0.3341, 0.5006, 0.5456], ["Ga", 0.5003, 0.8334, 0.5455], ["Ga", 0.5009, 0.334, 0.5457], ["Ga", 0.6664, 0.6669, 0.5457], ["Ga", 0.8339, 1.0, 0.5452], ["Ga", 0.667, 0.1668, 0.5459], ["Ga", 0.8332, 0.4993, 0.5459], ["Ga", 0.9999, 0.8333, 0.5455], ["Ga", 0.0005, 0.3338, 0.5454], ["N", 0.0, 0.5, 0.5317], ["N", 0.1667, 0.8333, 0.5317], ["N", 0.0, 0.0, 0.5317], ["N", 0.1667, 0.3333, 0.5317], ["N", 0.3333, 0.6667, 0.5317], ["N", 0.3333, 0.1667, 0.5317], ["N", 0.5, 0.5, 0.5317], ["N", 0.6667, 0.8333, 0.5317], ["N", 0.5, 0.0, 0.5317], ["N", 0.6667, 0.3333, 0.5317], ["N", 0.8333, 0.6667, 0.5317], ["N", 0.8333, 0.1667, 0.5317], ["Ga", 0.0, 0.5, 0.4898], ["Ga", 0.1667, 0.8333, 0.4898], ["Ga", 0.0, 0.0, 0.4898], ["Ga", 0.1667, 0.3333, 0.4898], ["Ga", 0.3333, 0.6667, 0.4898], ["Ga", 0.3333, 0.1667, 0.4898], ["Ga", 0.5, 0.5, 0.4898], ["Ga", 0.6667, 0.8333, 0.4898], ["Ga", 0.5, 0.0, 0.4898], ["Ga", 0.6667, 0.3333, 0.4898], ["Ga", 0.8333, 0.6667, 0.4898], ["Ga", 0.8333, 0.1667, 0.4898], ["N", 0.1667, 0.6667, 0.4761], ["N", 0.3333, 1.0, 0.4761], ["N", 0.1667, 0.1667, 0.4761], ["N", 0.3333, 0.5, 0.4761], ["N", 0.5, 0.8333, 0.4761], ["N", 0.5, 0.3333, 0.4761], ["N", 0.6667, 0.6667, 0.4761], ["N", 0.8333, 1.0, 0.4761], ["N", 0.6667, 0.1667, 0.4761], ["N", 0.8333, 0.5, 0.4761], ["N", 0.0, 0.8333, 0.4761], ["N", 1.0, 0.3333, 0.4761], ["Ga", 0.1667, 0.6667, 0.4342], ["Ga", 0.3333, 1.0, 0.4342], ["Ga", 0.1667, 0.1667, 0.4342], ["Ga", 0.3333, 0.5, 0.4342], ["Ga", 0.5, 0.8333, 0.4342], ["Ga", 0.5, 0.3333, 0.4342], ["Ga", 0.6667, 0.6667, 0.4342], ["Ga", 0.8333, 1.0, 0.4342], ["Ga", 0.6667, 0.1667, 0.4342], ["Ga", 0.8333, 0.5, 0.4342], ["Ga", 0.0, 0.8333, 0.4342], ["Ga", 1.0, 0.3333, 0.4342], ["N", 0.0, 0.5, 0.4204], ["N", 0.1667, 0.8333, 0.4204], ["N", 0.0, 0.0, 0.4204], ["N", 0.1667, 0.3333, 0.4204], ["N", 0.3333, 0.6667, 0.4204], ["N", 0.3333, 0.1667, 0.4204], ["N", 0.5, 0.5, 0.4204], ["N", 0.6667, 0.8333, 0.4204], ["N", 0.5, 0.0, 0.4204], ["N", 0.6667, 0.3333, 0.4204], ["N", 0.8333, 0.6667, 0.4204], ["N", 0.8333, 0.1667, 0.4204], ["Ga", 0.0, 0.5, 0.3785], ["Ga", 0.1667, 0.8333, 0.3785], ["Ga", 0.0, 0.0, 0.3785], ["Ga", 0.1667, 0.3333, 0.3785], ["Ga", 0.3333, 0.6667, 0.3785], ["Ga", 0.3333, 0.1667, 0.3785], ["Ga", 0.5, 0.5, 0.3785], ["Ga", 0.6667, 0.8333, 0.3785], ["Ga", 0.5, 0.0, 0.3785], ["Ga", 0.6667, 0.3333, 0.3785], ["Ga", 0.8333, 0.6667, 0.3785], ["Ga", 0.8333, 0.1667, 0.3785], ["N", 0.1667, 0.6667, 0.3648], ["N", 0.3333, 1.0, 0.3648], ["N", 0.1667, 0.1667, 0.3648], ["N", 0.3333, 0.5, 0.3648], ["N", 0.5, 0.8333, 0.3648], ["N", 0.5, 0.3333, 0.3648], ["N", 0.6667, 0.6667, 0.3648], ["N", 0.8333, 1.0, 0.3648], ["N", 0.6667, 0.1667, 0.3648], ["N", 0.8333, 0.5, 0.3648], ["N", 0.0, 0.8333, 0.3648], ["N", 1.0, 0.3333, 0.3648], ["H", 0.3333, 1.0, 0.3429], ["H", 0.1667, 0.1667, 0.3429], ["H", 0.3333, 0.5, 0.3429], ["H", 0.5, 0.8333, 0.3429], ["H", 0.6667, 0.6667, 0.3429], ["H", 0.6667, 0.1667, 0.3429], ["H", 0.8333, 0.5, 0.3429], ["H", 0.0, 0.8333, 0.3429], ["H", 1.0, 0.3333, 0.3429], ["Ga", 0.9995, 0.4996, 0.0067], ["Ga", 0.1672, 0.8369, 0.9977], ["Ga", 0.9978, 0.0088, 0.9988], ["Ga", 0.1658, 0.3359, 0.9989], ["Ga", 0.3372, 0.67, 0.0003], ["Ga", 0.3333, 0.1673, 0.0008], ["Ga", 0.5009, 0.4975, 0.9995], ["Ga", 0.6674, 0.8338, 0.9974], ["Ga", 0.5005, 0.0037, 0.0003], ["Ga", 0.6664, 0.3325, 1.0], ["Ga", 0.8369, 0.6705, 0.998], ["Ga", 0.8265, 0.1633, 0.0021], ["N", 0.1679, 0.6686, 0.0131], ["N", 0.3315, 0.9992, 0.0143], ["N", 0.167, 0.1709, 0.0134], ["N", 0.3345, 0.5005, 0.0135], ["N", 0.5027, 0.8364, 0.013], ["N", 0.5009, 0.3333, 0.014], ["N", 0.6678, 0.6663, 0.0123], ["N", 0.8293, 0.998, 0.0143], ["N", 0.6648, 0.169, 0.0152], ["N", 0.8337, 0.5025, 0.0139], ["N", 0.0004, 0.8398, 0.0119], ["N", 0.9987, 0.3321, 0.0145], ["Ga", 0.1688, 0.6691, 0.0558], ["Ga", 0.3332, 0.9999, 0.0554], ["Ga", 0.1666, 0.167, 0.0552], ["Ga", 0.3337, 0.4996, 0.0552], ["Ga", 0.5016, 0.8345, 0.055], ["Ga", 0.4999, 0.3333, 0.0555], ["Ga", 0.6669, 0.667, 0.0545], ["Ga", 0.8324, 0.9986, 0.0555], ["Ga", 0.6659, 0.1669, 0.0561], ["Ga", 0.8315, 0.5004, 0.056], ["Ga", 0.0001, 0.8346, 0.0544], ["Ga", 0.0002, 0.3318, 0.0564], ["N", 0.0, 0.5, 0.0693], ["N", 0.1667, 0.8333, 0.0693], ["N", 0.0, 0.0, 0.0693], ["N", 0.1667, 0.3333, 0.0693], ["N", 0.3333, 0.6667, 0.0693], ["N", 0.3333, 0.1667, 0.0693], ["N", 0.5, 0.5, 0.0693], ["N", 0.6667, 0.8333, 0.0693], ["N", 0.5, 0.0, 0.0693], ["N", 0.6667, 0.3333, 0.0693], ["N", 0.8333, 0.6667, 0.0693], ["N", 0.8333, 0.1667, 0.0693], ["Ga", 0.0, 0.5, 0.1113], ["Ga", 0.1667, 0.8333, 0.1113], ["Ga", 0.0, 0.0, 0.1113], ["Ga", 0.1667, 0.3333, 0.1113], ["Ga", 0.3333, 0.6667, 0.1113], ["Ga", 0.3333, 0.1667, 0.1113], ["Ga", 0.5, 0.5, 0.1113], ["Ga", 0.6667, 0.8333, 0.1113], ["Ga", 0.5, 0.0, 0.1113], ["Ga", 0.6667, 0.3333, 0.1113], ["Ga", 0.8333, 0.6667, 0.1113], ["Ga", 0.8333, 0.1667, 0.1113], ["N", 0.1667, 0.6667, 0.125], ["N", 0.3333, 1.0, 0.125], ["N", 0.1667, 0.1667, 0.125], ["N", 0.3333, 0.5, 0.125], ["N", 0.5, 0.8333, 0.125], ["N", 0.5, 0.3333, 0.125], ["N", 0.6667, 0.6667, 0.125], ["N", 0.8333, 1.0, 0.125], ["N", 0.6667, 0.1667, 0.125], ["N", 0.8333, 0.5, 0.125], ["N", 0.0, 0.8333, 0.125], ["N", 1.0, 0.3333, 0.125], ["Ga", 0.1667, 0.6667, 0.1669], ["Ga", 0.3333, 1.0, 0.1669], ["Ga", 0.1667, 0.1667, 0.1669], ["Ga", 0.3333, 0.5, 0.1669], ["Ga", 0.5, 0.8333, 0.1669], ["Ga", 0.5, 0.3333, 0.1669], ["Ga", 0.6667, 0.6667, 0.1669], ["Ga", 0.8333, 1.0, 0.1669], ["Ga", 0.6667, 0.1667, 0.1669], ["Ga", 0.8333, 0.5, 0.1669], ["Ga", 0.0, 0.8333, 0.1669], ["Ga", 1.0, 0.3333, 0.1669], ["N", 0.0, 0.5, 0.1806], ["N", 0.1667, 0.8333, 0.1806], ["N", 0.0, 0.0, 0.1806], ["N", 0.1667, 0.3333, 0.1806], ["N", 0.3333, 0.6667, 0.1806], ["N", 0.3333, 0.1667, 0.1806], ["N", 0.5, 0.5, 0.1806], ["N", 0.6667, 0.8333, 0.1806], ["N", 0.5, 0.0, 0.1806], ["N", 0.6667, 0.3333, 0.1806], ["N", 0.8333, 0.6667, 0.1806], ["N", 0.8333, 0.1667, 0.1806], ["Ga", 0.0, 0.5, 0.2226], ["Ga", 0.1667, 0.8333, 0.2226], ["Ga", 0.0, 0.0, 0.2226], ["Ga", 0.1667, 0.3333, 0.2226], ["Ga", 0.3333, 0.6667, 0.2226], ["Ga", 0.3333, 0.1667, 0.2226], ["Ga", 0.5, 0.5, 0.2226], ["Ga", 0.6667, 0.8333, 0.2226], ["Ga", 0.5, 0.0, 0.2226], ["Ga", 0.6667, 0.3333, 0.2226], ["Ga", 0.8333, 0.6667, 0.2226], ["Ga", 0.8333, 0.1667, 0.2226], ["N", 0.1667, 0.6667, 0.2363], ["N", 0.3333, 1.0, 0.2363], ["N", 0.1667, 0.1667, 0.2363], ["N", 0.3333, 0.5, 0.2363], ["N", 0.5, 0.8333, 0.2363], ["N", 0.5, 0.3333, 0.2363], ["N", 0.6667, 0.6667, 0.2363], ["N", 0.8333, 1.0, 0.2363], ["N", 0.6667, 0.1667, 0.2363], ["N", 0.8333, 0.5, 0.2363], ["N", 0.0, 0.8333, 0.2363], ["N", 1.0, 0.3333, 0.2363], ["H", 0.3333, 1.0, 0.2581], ["H", 0.1667, 0.1667, 0.2581], ["H", 0.3333, 0.5, 0.2581], ["H", 0.5, 0.8333, 0.2581], ["H", 0.6667, 0.6667, 0.2581], ["H", 0.6667, 0.1667, 0.2581], ["H", 0.8333, 0.5, 0.2581], ["H", 0.0, 0.8333, 0.2581], ["H", 1.0, 0.3333, 0.2581], ["O", 0.1531, 0.7133, 0.9022], ["O", 0.8715, 0.5678, 0.9099], ["O", 0.8713, 0.17, 0.6393], ["Nb", 0.6292, 0.6275, 0.7667], ["Hf", 0.6675, 0.179, 0.7845], ["Nb", 0.135, 0.0196, 0.8289], ["N", 0.4279, 0.1084, 0.6993], ["N", 0.3137, 0.0675, 0.8556], ["Nb", 0.1622, 0.5146, 0.7344], ["O", 0.0344, 0.5064, 0.6404], ["N", 0.1519, 0.3594, 0.9581], ["N", 0.0302, 0.4423, 0.8725], ["Nb", 0.2507, 0.9637, 0.7167], ["Hf", 0.2901, 0.598, 0.8071], ["N", 0.304, 0.5312, 0.905], ["N", 0.1882, 0.6195, 0.7716], ["O", 0.4913, 0.484, 0.6412], ["Nb", 0.8038, 0.3653, 0.7202], ["O", 0.8352, 0.5132, 0.8517], ["N", 0.7277, 0.0303, 0.9137], ["O", 0.7585, 0.3902, 0.7936], ["O", 0.1536, 0.3973, 0.8155], ["O", 0.1275, 0.7926, 0.6416], ["N", 0.5423, 0.1179, 0.8205], ["Nb", 0.8572, 0.4096, 0.886], ["O", 0.354, 0.6394, 0.7298], ["O", 0.0695, 0.1788, 0.9072], ["Hf", 0.6849, 0.5029, 0.9339], ["Hf", 0.0149, 0.333, 0.6646], ["Nb", 0.4399, 0.8045, 0.7562], ["O", 0.9788, 0.5085, 0.7322], ["O", 0.9783, 0.9716, 0.6409], ["O", 0.9182, 0.6927, 0.6986], ["O", 0.4741, 0.0793, 0.9113], ["N", 0.1769, 0.8407, 0.9577], ["O", 0.8155, 0.1768, 0.9637], ["Nb", 0.7238, 0.8291, 0.919], ["Nb", 0.8922, 0.7971, 0.7294], ["Nb", 0.1906, 0.6748, 0.6632], ["N", 0.3213, 0.3093, 0.6984], ["O", 0.745, 0.0399, 0.693], ["O", 0.9873, 0.0713, 0.9621], ["Nb", 0.3956, 0.9597, 0.8326], ["O", 0.8605, 0.2084, 0.7998], ["Hf", 0.6625, 0.1753, 0.9336], ["N", 0.7122, 0.7972, 0.7458], ["O", 0.4672, 0.6611, 0.7832], ["N", 0.6467, 0.3834, 0.7091], ["O", 0.8732, 0.1183, 0.8531], ["O", 0.7925, 0.6235, 0.7512], ["N", 0.1823, 0.3395, 0.6411], ["O", 0.33, 0.1587, 0.9615], ["O", 0.506, 0.0351, 0.9619], ["Nb", 0.1302, 0.1848, 0.7205], ["O", 0.4984, 0.4562, 0.7497], ["O", 0.689, 0.8414, 0.8767], ["O", 0.8401, 0.8598, 0.6879], ["Nb", 0.2024, 0.1357, 0.8887], ["O", 0.0362, 0.0846, 0.803], ["O", 0.0072, 0.8794, 0.8476], ["O", 0.1459, 0.5151, 0.6889], ["O", 0.6436, 0.3014, 0.6421], ["O", 0.3525, 0.6604, 0.9611], ["O", 0.4919, 0.4792, 0.9594], ["O", 0.5362, 0.2151, 0.7584], ["Nb", 0.8104, 0.5465, 0.8147], ["O", 0.8983, 0.8533, 0.9177], ["Nb", 0.3364, 0.5064, 0.9423], ["Nb", 0.823, 0.9923, 0.664], ["O", 0.683, 0.8317, 0.9586], ["O", 0.3325, 0.695, 0.6404], ["O", 0.6814, 0.8772, 0.6393], ["O", 0.502, 0.9387, 0.8628], ["Nb", 0.2019, 0.5979, 0.8825], ["Nb", 0.9991, 0.2126, 0.822], ["O", 0.224, 0.9423, 0.8041], ["O", 0.8503, 0.6514, 0.959], ["O", 0.8494, 0.3228, 0.6862], ["O", 0.7057, 0.2232, 0.8711], ["Nb", 0.9547, 0.7947, 0.6631], ["O", 0.3806, 0.2671, 0.8965], ["N", 0.83, 0.6654, 0.6404], ["O", 0.5393, 0.8896, 0.7237], ["O", 0.3613, 0.8204, 0.8005], ["O", 0.8781, 0.3108, 0.9195], ["O", 0.5569, 0.3623, 0.8479], ["O", 0.624, 0.6308, 0.9161], ["O", 0.4753, 0.9999, 0.6407], ["Nb", 0.6987, 0.0135, 0.8737], ["O", 0.2378, 0.7999, 0.6935], ["O", 0.6181, 0.9739, 0.7729], ["N", 0.1758, 0.9776, 0.911], ["O", 0.2554, 0.1247, 0.739], ["O", 0.3243, 0.8885, 0.7494], ["Hf", 0.7419, 0.999, 0.7359], ["O", 0.6438, 0.3412, 0.9069], ["Nb", 0.3216, 0.0157, 0.9394], ["Nb", 0.5154, 0.2241, 0.8704], ["Nb", 0.9837, 0.2081, 0.9394], ["O", 0.6734, 0.3418, 0.9608], ["O", 0.0208, 0.1768, 0.6866], ["Nb", 0.1529, 0.783, 0.7776], ["O", 0.1204, 0.9702, 0.6937], ["O", 0.7725, 0.205, 0.7426], ["O", 0.2853, 0.6693, 0.8463], ["O", 0.1455, 0.1779, 0.8515], ["O", 0.6927, 0.621, 0.8051], ["O", 0.9924, 0.672, 0.8014], ["O", 0.3484, 0.1751, 0.6415], ["Hf", 0.0262, 0.7677, 0.9253], ["Nb", 0.48, 0.2932, 0.7292], ["N", 0.0692, 0.8364, 0.7482], ["Nb", 0.3344, 0.3382, 0.6588], ["Nb", 0.4959, 0.1502, 0.6608], ["N", 0.1321, 0.3338, 0.7405], ["O", 0.9512, 0.0169, 0.7345]]}, "definitions": "The barrier for holes is the channel's valence edge less the insulator's, and that for electrons is the insulator's conduction edge less the channel's. By our own rule, the glass's valence edge passes over one filled level for every 20 anions, which in oxides usually puts it 0.2 to 0.7 eV under the highest, and with nitrogen can put it further. Its conduction edge passes over up to as many empty levels that are spread over fewer than ten atoms.", "run_times": ["r²SCAN and HSE06 on the channel's crystal (4 atoms): 11 s on 16 vCPUs (Intel Xeon).", "melt, quench and vibrations of the glass with PET-MAD, 6 runs (99 atoms): 1,753 to 5,155 s each on 4 vCPUs (AMD EPYC).", "r²SCAN relaxation of the glass in the DFT code, 6 runs (99 atoms): 224 to 761 s each on 16 vCPUs (AMD EPYC).", "levels of the glass in the DFT code, once with HSE06 and twice with dielectric-dependent PBE0, 6 runs (99 atoms): 267 to 643 s each on 16 vCPUs (AMD EPYC, Intel Xeon).", "melt and quench of the insulator on the channel with PET-MAD, 10 runs (284 atoms): 908 to 1,603 s each on 16 vCPUs (AMD EPYC).", "r²SCAN relaxation of the stack in the DFT code, 10 runs (374 atoms): 528 to 2,348 s each on 16 vCPUs (Intel Xeon)."]}